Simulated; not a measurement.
{"material": "amorphous Si₆₄N₂₁H₈O₇ at 2.140 g/cm³", "nominal_atomic_percent": {"H": 8.0, "N": 21.0, "O": 7.0, "Si": 64.0}, "how_its_cells_were_made": "Learned potentials (NEPs) cooled 6 melts of about 107 atoms (starting temperature 3200 to 3700 K) at 7.4 to 30 K/ps, at the stated density. Of several coolings of each, the amorphous one of lowest energy was annealed by the learned potential PET-MAD. The amorphous ones were 6 from NEP89. VASP, in r²SCAN+rVV10 without spin, then relaxed each glass's atoms at 0 K. Springs hindered gas molecules from forming while it was hot, and O from bonding to C or H. The density is an input. So fast a quench leaves far more dangling bonds than a real film has, and the composition may really crystallise or unmix.", "cell": "Number 6 of 6. One cell's values scatter about the glass's.", "atoms_in_the_cell": {"H": 9, "N": 23, "O": 8, "Si": 70}, "structure": {"method": "A learned potential's quench, last relaxed in r²SCAN+rVV10 by our DFT code.", "cubic_cell_side_angstrom": 12.346, "positions_angstrom": {"H": [[4.38, 0.44, 9.97], [3.16, 11.6, 7.93], [8.96, 5.61, 9.58], [3.9, 0.45, 2.52], [2.05, 3.73, 2.34], [6.8, 4.93, 0.75], [5.71, 2.1, 1.12], [8.65, 2.31, 9.42], [6.71, 4.37, 10.22]], "N": [[5.85, 7.15, 1.9], [7.54, 3.21, 4.54], [2.19, 6.05, 6.9], [5.91, 5.95, 4.56], [5.87, 4.58, 9.69], [1.94, 3.45, 6.06], [3.58, 6.16, 9.36], [6.83, 4.82, 6.93], [3.04, 5.32, 4.17], [4.7, 4.66, 2.37], [7.47, 7.47, 6.44], [6.49, 2.28, 7.92], [7.95, 7.56, 3.74], [4.76, 3.23, 4.9], [9.01, 5.44, 5.3], [4.77, 7.02, 6.81], [4.57, 5.9, 12.06], [5.28, 8.65, 4.35], [5.71, 11.83, 7.91], [6.2, 0.83, 5.52], [4.28, 4.25, 7.45], [3.92, 1.53, 6.96], [9.08, 3.08, 6.92]], "O": [[0.48, 0.82, 9.99], [11.69, 0.12, 12.25], [12.31, 4.32, 10.95], [2.03, 2.9, 9.95], [2.42, 4.33, 12.03], [2.02, 12.24, 12.05], [0.87, 2.22, 12.21], [9.46, 12.05, 1.14]], "Si": [[6.23, 7.35, 3.59], [5.54, 5.6, 1.17], [6.74, 11.57, 5.08], [6.61, 11.18, 11.5], [9.31, 9.88, 8.36], [10.57, 7.74, 1.4], [2.43, 10.85, 0.54], [7.34, 8.67, 7.71], [0.42, 8.04, 2.16], [1.86, 5.13, 5.44], [4.25, 9.54, 9.86], [2.0, 6.87, 9.72], [2.59, 0.55, 7.49], [11.26, 6.76, 7.48], [8.18, 3.26, 2.9], [1.94, 9.24, 9.36], [0.82, 12.08, 6.13], [10.91, 11.35, 0.8], [9.53, 8.71, 10.36], [5.88, 3.93, 8.08], [0.2, 8.1, 4.43], [3.48, 11.38, 2.77], [1.31, 1.81, 8.94], [8.99, 8.71, 2.94], [4.58, 9.97, 12.16], [3.65, 3.09, 6.3], [0.54, 3.37, 7.28], [0.87, 5.71, 8.05], [11.56, 5.74, 11.41], [4.73, 4.78, 4.1], [6.16, 8.54, 0.87], [3.71, 5.89, 7.64], [6.69, 1.63, 2.13], [5.01, 5.97, 10.33], [10.23, 9.07, 5.04], [8.09, 4.15, 5.96], [7.38, 8.92, 11.26], [6.23, 6.28, 6.25], [5.58, 1.02, 7.13], [8.71, 7.17, 5.26], [11.19, 9.06, 7.24], [0.37, 10.37, 2.32], [0.94, 10.03, 7.36], [2.89, 5.78, 0.26], [10.99, 9.31, 12.03], [9.14, 11.33, 5.29], [7.78, 12.04, 1.11], [1.3, 3.48, 11.29], [1.69, 10.99, 4.22], [2.94, 4.92, 2.45], [4.42, 8.57, 5.92], [10.39, 4.66, 4.48], [10.2, 4.02, 2.25], [5.46, 10.27, 3.61], [8.26, 1.99, 8.02], [7.27, 10.08, 2.18], [12.02, 6.01, 5.29], [5.91, 10.36, 6.91], [1.01, 9.38, 11.56], [9.24, 12.13, 7.54], [9.75, 5.69, 0.6], [6.11, 2.18, 4.44], [5.25, 11.63, 9.59], [10.9, 0.51, 5.97], [2.07, 9.04, 5.54], [1.16, 7.12, 11.95], [10.16, 6.5, 9.6], [6.05, 8.02, 9.61], [10.68, 2.88, 6.13], [0.69, 0.73, 11.62]]}}, "density": {"method": "It's an input.", "g_per_cm3": 2.14}, "pressure": {"method": "The static pressure at that density, in r²SCAN+rVV10 by our DFT code.", "known_error": "It was within 1.5 GPa of VASP's in 19 films. It depends on the quench, and isn't a prediction of a deposited film's stress.", "gpa": -1.8}, "thermal_conductivity": {"method": "Calculated by the harmonic theory of Allen and Feldman, in r²SCAN+rVV10 without spin, by our plane-wave PAW DFT code. That relaxed the cell's atoms again at its volume, to 0.003 eV/Å, and found its force constants by perturbation theory, at 500 eV and the k-point (¼, ¼, ¼). They were interpolated to 4×4×4 wavevectors. The long-ranged forces of the Born charges are left out in this cell, where the filled and empty levels at that k-point, which may be a defect's, lie within 0.5 eV, and the levels there are smeared by 0.05 eV. A mode's diffusivity sums its couplings to the others by the heat flux, and we gave that sum's delta function a Gaussian's standard deviation of 1.2 meV, which is four spacings of the lower half of the modes. The modes have Bose–Einstein statistics, and the structure is frozen at every temperature. Anharmonicity, the long free paths of sound waves, any electrons' heat and a film's interfaces are left out.", "known_error": "It failed its check, and can read far too low. For 17 films of silicon nitride, silicon and carbon at room temperature, it gave a median 0.7 of the measured value, and 0.4 to 1.0 for eight in ten. It told them apart no better than one constant does. Hydrogenated silicon came out at a third of the measured value, and a bulk diamond-like carbon at under a tenth. Three carbon films read 0.8 to 1.5 at room temperature, and 0.4 to 0.9 at 100 K.", "cautions": ["Some of these results are doubtful; see the notes after them."], "at_300_k_w_per_m_k": 0.628, "along_x_y_and_z_at_300_k_w_per_m_k": [0.617, 0.632, 0.634], "by_temperature_w_per_m_k": {"100 K": 0.35, "150 K": 0.474, "200 K": 0.55, "250 K": 0.597, "300 K": 0.628, "400 K": 0.664, "500 K": 0.683, "600 K": 0.694}, "notes_on_the_results": {"cautions": ["In this cell, halving or doubling the Gaussian changes the value at 100 K by 11%."]}}, "run_times": ["r²SCAN+rVV10 relaxation, perturbation theory and Allen–Feldman sums in our DFT code (110 atoms): 1,617 s on 16 vCPUs (AMD EPYC)."]}